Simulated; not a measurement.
{"property": "adsorption energy", "adsorbate": "OH", "adsorbate_name": "hydroxyl radical", "adsorbate_formula": "HO", "surface": "bare Mo(110)", "series": ["Adsorption of the radicals CH3, NH2, OH and F on bare Mo(110), changing the element", "Adsorption of OH on the close-packed faces of bare metals, changing the metal", "Adsorption of OH on the metals, nitrides and oxides that meet in selective deposition, changing the surface"], "definition": "The energy of the slab with one adsorbate, less those of the relaxed clean slab and the free adsorbate, so that a negative one means binding. It has no zero-point, thermal or spin–orbit term.", "method": "Plane-wave PAW DFT, with a dipole correction and Gaussian smearing of 0.2 eV, extrapolated to none. r²SCAN+rVV10 relaxed the slabs at a cutoff of 570 eV with a Γ-centred 3×3 mesh. rev-vdW-DF2, vdW-DF2 and RPBE each relaxed the lowest structure and its references again, with no search of its own (so a looser form may be lower in it) and with the slab scaled to its own lattice, at 510 eV (570 for vdW-DF2). The free adsorbate is in a box, at Γ with 0.01 eV of smearing. The DFT code's cutoffs are the middle of a smooth edge, and its single points have its search for lower electronic states. The slab's runs have no spin, and that with the adsorbate was tested for a magnetic state.", "slab": "The slab was cut from the bulk crystal, with 4 atomic layers. The lowest 2 are held at the bulk's places. Its cell has 64 Mo, and one adsorbate on one side, which is 0.89 per nm².", "search": "The learned potential PET-MAD with D3 and another learned potential proposed poses from 208 starts and 24 further moves. DFT took a few steps in 10 trials, and went on to relax 3. The search was for the whole molecule, and didn't look for its reactions, whose products may lie much lower. Starts were put in contact, so a barrier may lie between the gas and a structure here.", "known_errors": "Against 21 measured energies of atoms, CH₃, CO and NO on late transition metals, most at a higher coverage than ours, r²SCAN+rVV10 failed our check. It missed them by 0.55 eV on average (23% of their mean), always binding too strongly, and changes between like cases by 0.14 eV (38%). The other methods' errors in the energies were 20% in rev-vdW-DF2, 8% in vdW-DF2 and 8% in RPBE. For CO and NO alone r²SCAN+rVV10's error was 51%, and it put CO on another site on 4 of 5 metals where it is measured on top. Against the RPA on its own structures, on Cu, Ru, Mo and TiN, r²SCAN+rVV10 bound molecules more strongly by 0.42 eV on average (44%, in 38 cases), and atoms and radicals by 0.45 eV (12%, in 17). rev-vdW-DF2 did so by 21% and 13%. In 70 random cases, two searches that were at least as thorough as this one differed by over 0.05 eV in five (by up to 1.2 eV, or about 50%), and in a sixth only one of them found a minimum with the molecule whole. So a lower structure is missed in a few per cent or more. In 25 cases, 1.3 to 2 times the area moved the energy by 0.02 eV on average (1%), and 0.19 at most. On ten metallic faces two more held layers moved CO's and O's energies by 0.06 eV on average (2%), and by 0.13 at most.", "adsorption_energy_eV": {"r²SCAN+rVV10": -4.5, "rev-vdW-DF2": -4.51, "vdW-DF2": -4.09, "RPBE": -3.84}, "agreement": "The 4 functionals agree on the sign. They span 0.67 eV, or 15% of r²SCAN+rVV10's value.", "in_r²SCAN+rVV10": {"geometry": {"about": "A bond here is a distance within 0.4 Å of the sum of two covalent radii, or 0.3 Å with H.", "binding": "Its O is bonded to 3 Mo of the surface, in a hollow with no atom of the next layer beneath it.", "bonds_to_the_surface": {"adsorbate O to surface Mo": {"ang": [2.14, 2.22, 2.22], "bond_index_ICOBI": [0.34, 0.28, 0.28]}}, "height_of_its_lowest_O_over_the_outermost_Mo_ang": 1.43, "its_most_changed_bonds_free_and_adsorbed_ang": {"O–H": [[0.973, 0.964]]}, "largest_move_in_the_slab_but_for_H_ang": {"Mo": 0.1}, "shortest_distance_to_its_periodic_images_ang": 10.87}, "parts_of_the_energy_eV": {"straining_the_slab": 0.13, "straining_the_adsorbate": 0.01, "joining_the_two_in_those_shapes": -4.64}, "rVV10's_term_within_the_whole_eV": -0.14, "bader_charges_e": {"net_on_the_adsorbate's_atoms": -0.66, "at_its_closest_bonds_before_and_after": {"adsorbate O": [-0.56, -1.28], "surface Mo": [-0.07, 0.2]}}, "dipole_of_the_free_adsorbate_debye": 1.64, "work_function_clean_and_covered_eV": [4.74, 4.34], "d_band_centre_of_the_clean_site_from_the_fermi_level_eV": {"Mo": -0.22}, "moments_muB": {"free_adsorbate": 1.0, "clean_slab": 0.0, "slab_with_the_adsorbate": 0.0, "of_which_on_the_adsorbate_by_hirshfeld": 0.0}, "vibrations": {"about": "Harmonic and unscaled. The slab is fixed but for atoms bonded to the adsorbate (unless 6.5 or more times as heavy as their partner), so some modes are partly the slab's. The zero-point change is with all of it fixed. The adsorbed list has only modes with over 12% of their kinetic energy on the adsorbate. Modes against the surface are rough, and those under 100 cm⁻¹ aren't listed.", "free_per_cm": [3716], "adsorbed_per_cm": [3770, 605, 562, 446, 291, 270, 163], "change_of_zero_point_energy_on_adsorption_eV": 0.13}, "structure": {"about": "In Å, from the slab's nearest atom, with z along the outward normal.", "cell_ang": [[10.891, 0.0, 0.0], [-3.63, 10.268, 0.0], [0.0, 0.0, 24.0]], "adsorbate": ["O -1.32 0.93 1.40", "H -1.26 0.89 2.36"], "nearest_atoms_of_the_slab": ["Mo 0.00 0.00 0.00", "Mo -1.01 2.64 0.02", "Mo -2.83 0.07 0.02", "Mo -3.79 2.68 -0.03", "Mo -1.89 1.33 -2.14", "Mo 1.75 2.63 -0.04", "Mo -1.89 -2.53 -0.04", "Mo 0.82 1.34 -2.15", "Mo -0.99 -1.22 -2.15", "Mo 2.63 0.06 -0.03"]}}, "as_the_other_functionals_relaxed_it": {"rev-vdW-DF2": {"lattice_longer_by_percent": 0.1, "bond_from_its_O_to_Mo_ang": 2.14}, "vdW-DF2": {"lattice_longer_by_percent": 2.7, "bond_from_its_O_to_Mo_ang": 2.19}, "RPBE": {"lattice_longer_by_percent": 1.0, "bond_from_its_O_to_Mo_ang": 2.16}}, "orbital_levels_from_the_vacuum_eV": {"about": "An empty level within 1.2 eV of the vacuum is left out.", "r²SCAN+rVV10": {"free_adsorbate": {"highest_filled": -7.69, "lowest_empty": -5.34}}}, "runs_below": "They are those on the slab with its adsorbate, and any that ran out of memory. The references' had like inputs, and are left out with their warnings. The first steps were stopped after six on purpose, which the DFT code can call a failure.", "run_times": ["relaxations with a learned potential, and not DFT (66 atoms): 17 s on one shared H100.", "search for poses with the learned potential PET-MAD-S 1.6.0 and D3 (66 atoms): 408 s on 16 vCPUs (AMD EPYC).", "r²SCAN+rVV10 first steps from several poses in the DFT code, 3 runs (66 atoms): 807 to 1,520 s each on 8 vCPUs (AMD EPYC).", "r²SCAN+rVV10 relaxation, 2 runs (66 atoms): 322 to 333 s each on 8 vCPUs (AMD EPYC).", "r²SCAN+rVV10 forces at displaced structures, for vibrations, in the DFT code (66 atoms): 3,573 s on 8 vCPUs (AMD EPYC).", "r²SCAN+rVV10 single point (66 atoms): 947 s on 16 vCPUs (AMD EPYC).", "rev-vdW-DF2 relaxation (66 atoms): 244 s on 8 vCPUs (AMD EPYC).", "rev-vdW-DF2 single point (66 atoms): 116 s on 8 vCPUs (AMD EPYC).", "vdW-DF2 relaxation (66 atoms): 312 s on 8 vCPUs (AMD EPYC).", "vdW-DF2 single point (66 atoms): 133 s on 8 vCPUs (AMD EPYC).", "RPBE relaxation (66 atoms): 221 s on 8 vCPUs (AMD EPYC).", "RPBE single point (66 atoms): 105 s on 8 vCPUs (AMD EPYC)."]}